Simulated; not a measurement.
{"title": "Selective deposition: the packing of a layer of FC₆H₄NH₂ [4-fluoroaniline] on bare W(110)", "series": [{"series": "Selective deposition: a layer of FC₆H₄NH₂ [4-fluoroaniline] on each surface", "what_changes": "the surface"}, {"series": "Selective deposition: a layer of each inhibitor on bare W(110)", "what_changes": "the inhibitor"}], "layer": "a layer of C₆H₅NF from FC₆H₄NH₂, held by N–W and C–W bonds", "equation": "FC₆H₄NH₂ → C₆H₅NF* + ½ H₂", "notation": "A star marks what is bound to the surface.", "method": {"slab": "The slab was cut from the bulk crystal, with 4 atomic layers. The lowest 2 are held at the bulk's places. Its pattern was then repeated in a wider cell. For this record DFT relaxed all but the 42 held atoms of the slab's 84 (W₈₄), in a periodic cell of 12.94 by 12.94 Å at 118° (1.48 nm²) that is 27.5 Å high.", "dft": "Plane-wave PAW DFT, with a cutoff of 570 eV (around which the plane waves fade out), a 2×2 mesh of k-points shifted from Γ by 0.5 and 0.5 of a step, Gaussian smearing of 0.2 eV and a dipole correction. Each gas is one molecule in a box, at the same cutoff. Structures were converged on r²SCAN+rVV10's own forces, nearly always to 0.04 eV/Å, and to 0.1 unless a doubt says otherwise, by our optimiser, in which a learned potential only chooses the next point. Each energy is then a single point with a search for lower electronic states, magnetic ones included. The values in optB88-vdW, rev-vdW-DF2 and RPBE are such single points on r²SCAN+rVV10's structures, and not those methods' own minima or saddles. RPBE has no dispersion term, so can put a state that dispersion binds, as it does a large adsorbed molecule, far too high.", "form": "Its form is the product of a first reaction on the clean face: scission of its N–H bond. Our rule on r²SCAN+rVV10's rates picked it as the likeliest to last, of the forms that were calculated. The hydrogen that it leaves on the face is taken to go as H₂, with no barrier calculated. The fragment may well go on to lose more, which this layer leaves out.", "search": "Molecules were added one at a time, from 501 starts in all, which the potential PET-MAD (PET-MAD-S 1.6, learned from r²SCAN without spin), with D3(BJ) added, relaxed and ranked. The molecules could change their sites, and evenly spaced starts were tried too. The best were also annealed from 450 K with a second learned potential. At each listed coverage DFT took a few steps from the best few of each search, and relaxed the lowest. A lower packing may exist."}, "known_errors": ["This method's transition states missed our check against measurements: r²SCAN+rVV10 put 18 of 19, mostly of small molecules on silicon and metals, lower against the gas than experiments do, and was off by 0.38 eV on average (76% of their mean size, or 3.7 decades in a rate at 250 °C), and rev-vdW-DF2 by 0.30 eV (59%). A second check judged r²SCAN+rVV10's mean errors by pass marks that we fixed beforehand. Its measurements are mostly of small molecules, and its desorptions mostly of weakly bound ones, near 200 K. The 55 free-energy barriers to desorption from metals were 22% off, mostly too high, which passes, but is no better than guessing one value for all (rev-vdW-DF2 was 30% off, mostly too low, and misses). Without Au and Ag r²SCAN+rVV10's error is 32%, which would miss. The 31 on bare oxides and graphite were 18% off, which passes (rev-vdW-DF2 was 29% off, and misses). The 20 prefactors of desorption were 1.5 decades off, mostly too high, which only just passes, but is no better than guessing one value for all. The 16 free-energy barriers to a first reaction on metals were 26% off, mostly too low, which misses (rev-vdW-DF2 was 26% off, mostly too low, and misses). The 14 free-energy barriers to a layer's decomposition on metals were 51% off, mostly too high, which misses, and is no better than guessing one value for all (rev-vdW-DF2 was 50% off, and misses). The worst was four times too high, in a perfect layer that left its fragments no free site, and 3 more layers gave no value. The 10 chances that a precursor reacts at a collision were 4.2 decades off, too high in 8, which misses, and is no better than guessing one value for all (rev-vdW-DF2 was 4.0 decades off, too high in 8, and misses). About half of those references are our estimates from the dose that saturates a face, whereas the calculation is for its best site. The 12 chances that H₂ or CH₄ reacts at a collision with a metal were 1.6 decades off, too high in 12, which passes (rev-vdW-DF2 was 1.0 decades off, too high in 10, and passes). The 43 full layers' densities were 27% off, which misses. On metals the outcome was right for 42 of 43 molecules that react on heating, and 18 of 27 that leave whole, which misses. Another 5 of its slowest cases hadn't ended. No rate was checked for a precursor of Mo, Ru or Hf, on a native oxide, or for any precursor on a layer.", "Of 30 random early layers that were searched again, twice as hard and from another seed, 28 (nine on conductors) were compared in r²SCAN+rVV10, as the other two had since been given another form. The full layer's count changed in 10 (36%), by one molecule in seven and by two in three, so its density is rough. At the same coverage the mean energy of adding moved by 0.05 eV on average (4% of its mean size), either way. The first molecule's moved by over 0.1 eV in five, and by 0.69 eV (32%) at most.", "Every molecule takes one form, that of the first on the clean face, and counts only if it lies about as close to the face as that. Later reactions, such as further bonds to the face or cross-links, are left out, as are the barriers to adding each molecule. The cell holds a whole number of molecules, so the density comes in steps of 0.67 per nm². A real layer has disorder and gaps that so small a cell can't show.", "Energies are electronic ones, extrapolated to no smearing, with no zero-point, thermal or entropy terms and no spin–orbit coupling. They hold for this slab and coverage, and the slab's size wasn't varied for this case.", "These are calculated steps on ideal slabs, and no forecast of whether or where a film grows, even where the methods agree. A rule that we built on such steps called 22 of 50 published cases of selective deposition rightly (44%), where always saying “no selectivity” gets 25."], "coverages": {"about": "An energy of adding is the equation's, for each molecule that was added since the row before, and is negative where that is favourable. Heights are those of each molecule's top atom above the clean face's four highest heavy atoms. The hidden share and the widest opening (a circle's diameter) are of the molecules' van der Waals spheres, seen from straight above. The spacing is the mean distance to the nearest molecule's foot. Charges are Bader's, for each molecule's largest fragment. All but the energies are r²SCAN+rVV10's.", "in_order": [{"molecules": 0, "per_nm2": 0.0, "dipole_e_Å": 0.07, "work_function_eV": 4.96}, {"molecules": 1, "per_nm2": 0.7, "energy_of_adding_eV": {"r²SCAN+rVV10": -2.98, "rev-vdW-DF2": -2.66, "optB88-vdW": -2.44, "RPBE": -0.78}, "bonds_to_the_face": {"N–W": {"for_each_molecule": 2.0, "mean_Å": 2.22}, "C–W": {"for_each_molecule": 8.0, "mean_Å": 2.37}}, "heights_Å": [3.1], "spacing_Å": 12.9, "hidden_share": 0.27, "widest_opening_Å": 7.9, "charge_e": -1.73, "dipole_e_Å": 0.49, "work_function_eV": 4.45}, {"molecules": 2, "per_nm2": 1.3, "bonds_to_the_face": {"N–W": {"for_each_molecule": 2.0, "mean_Å": 2.22}, "C–W": {"for_each_molecule": 10.0, "mean_Å": 2.41}}, "heights_Å": [3.1, 3.1], "spacing_Å": 6.7, "hidden_share": 0.52, "widest_opening_Å": 6.1, "charge_e": -1.91, "dipole_e_Å": 0.83, "work_function_eV": 4.01}, {"molecules": 3, "per_nm2": 2.0, "bonds_to_the_face": {"N–W": {"for_each_molecule": 1.7, "mean_Å": 2.17}, "C–W": {"for_each_molecule": 9.3, "mean_Å": 2.41}}, "heights_Å": [3.0, 3.1, 3.2], "spacing_Å": 6.0, "hidden_share": 0.76, "widest_opening_Å": 4.8, "charge_e": -1.75, "dipole_e_Å": 0.89, "work_function_eV": 3.95}, {"molecules": 4, "per_nm2": 2.7, "is": "the full layer", "bonds_to_the_face": {"N–W": {"for_each_molecule": 1.8, "mean_Å": 2.19}, "C–W": {"for_each_molecule": 7.8, "mean_Å": 2.4}}, "heights_Å": [3.0, 3.2, 3.2, 4.6], "spacing_Å": 5.9, "hidden_share": 0.96, "widest_opening_Å": 1.0, "charge_e": -1.65, "dipole_e_Å": 1.0, "work_function_eV": 3.83}, {"molecules": 5, "per_nm2": 3.4, "is": "one more than the full layer", "bonds_to_the_face": {"N–W": {"for_each_molecule": 1.8, "mean_Å": 2.2}, "C–W": {"for_each_molecule": 4.6, "mean_Å": 2.39}}, "heights_Å": [3.2, 3.3, 4.6, 4.9, 7.1], "spacing_Å": 4.5, "hidden_share": 0.98, "widest_opening_Å": 0.8, "charge_e": -1.27, "dipole_e_Å": 0.88, "work_function_eV": 3.98}]}, "full_layer": {"criterion": "By our own criterion the layer is full once further molecules would each gain over 2.0 eV less than the first, on average. That is, roughly and within bounds of our own, how much more weakly a molecule could bind and still be taken up and stay at 200 °C.", "molecules": 4, "per_nm2": 2.7, "count_by_each_method_among_the_listed_coverages": {"r²SCAN+rVV10": 4, "rev-vdW-DF2": 4, "optB88-vdW": 4, "RPBE": 4}}, "values": [{"quantity": "the energy of adding the first molecule", "eV": {"r²SCAN+rVV10": -2.98, "rev-vdW-DF2": -2.66, "optB88-vdW": -2.44, "RPBE": -0.78}, "agreement": "The slab's 3 methods with dispersion agree on the sign, and span 0.54 eV, or 18% of r²SCAN+rVV10's value. RPBE, without dispersion, has the same sign as r²SCAN+rVV10."}, {"quantity": "the mean energy of adding a molecule, up to the full layer", "eV": {"r²SCAN+rVV10": -2.68, "rev-vdW-DF2": -2.34, "optB88-vdW": -2.16, "RPBE": -0.25}, "agreement": "The slab's 3 methods with dispersion agree on the sign, and span 0.52 eV, or 19% of r²SCAN+rVV10's value. RPBE, without dispersion, has the same sign as r²SCAN+rVV10."}], "notes": ["On a 3×3 mesh of k-points, r²SCAN+rVV10 moves the first molecule's energy by -0.08 eV (3%).", "On a 3×3 mesh of k-points, r²SCAN+rVV10 moves the full layer's mean energy by -0.01 eV (1%)."], "structure": {"about": "The full layer as r²SCAN+rVV10 relaxed it, in Å, without the hydrogens on carbon. The vacuum lies along +z.", "cell_in_the_plane": [[12.94, 0.0], [-5.99, 11.47]], "molecules": ["N 11.49 2.19 14.38; C 10.18 2.68 14.59; C 9.93 4.08 14.91; C 8.52 4.43 14.87; C 7.47 3.46 14.93; F 6.36 3.82 15.66; C 7.74 2.05 14.80; C 9.13 1.60 14.75; H 11.80 1.38 14.94", "N 6.96 11.40 14.84; C 6.30 10.18 14.77; C 4.86 10.20 14.86; C 4.20 8.92 14.77; C 4.88 7.64 14.83; F 4.44 6.78 15.84; C 6.34 7.69 14.68; C 7.03 8.95 14.86; H 7.88 11.28 15.26", "N 3.81 1.86 14.41; C 3.09 2.89 15.02; C 3.32 4.23 14.50; C 2.20 5.16 14.69; C 1.28 4.83 15.73; F 0.32 5.75 16.01; C 1.29 3.67 16.43; C 2.18 2.66 16.03; H 3.98 1.10 15.05", "N 1.50 10.35 14.40; C 0.19 9.77 14.56; C -0.88 10.72 14.82; C -2.24 10.18 14.66; C -2.50 8.69 14.68; F -3.32 8.36 15.82; C -1.32 7.82 14.78; C 0.00 8.38 14.87; H 2.05 10.38 15.26"], "atoms_of_the_face_that_they_are_bonded_to": "W 2.22 3.87 12.64; W 2.11 6.56 12.60; W -0.45 8.18 12.66; W -0.83 10.95 12.68; W 4.97 2.19 12.65; W 4.77 4.90 12.63; W 4.61 7.58 12.72; W 2.00 9.28 12.64; W 7.76 0.54 12.85; W 7.44 3.28 12.73; W 4.50 10.30 12.69; W 10.20 1.61 12.68; W 9.99 4.42 12.75; W -3.02 7.19 12.74; W 7.17 8.73 12.67; W 0.10 -0.01 12.72; W -0.28 2.78 12.69; W -3.24 9.81 12.67; W 2.52 1.11 12.64"}, "run_times": ["search for a layer's packing with the learned potential PET-MAD and D3(BJ), 9 runs (97 to 201 atoms): 250 to 841 s each on 32 vCPUs (AMD EPYC, Intel Xeon).", "r²SCAN+rVV10 relaxation, with the learned potential PET-MAD choosing the steps, 3 runs (84 to 123 atoms): 228 to 275 s each on 16 vCPUs (AMD EPYC, Intel Xeon).", "r²SCAN+rVV10 single point, with a search for lower electronic states, 11 runs (84 to 188 atoms): 829 to 3,394 s each on 16 vCPUs (AMD EPYC, Intel Xeon).", "anneals by molecular dynamics, and relaxations with a learned potential, and not DFT, 8 runs (97 to 188 atoms): 99 to 182 s each on one shared H100.", "r²SCAN+rVV10 start of a relaxation, with the learned potential PET-MAD choosing the steps, 34 runs (97 to 188 atoms): 204 to 1,481 s each on 16 vCPUs (AMD EPYC, Intel Xeon).", "r²SCAN+rVV10 relaxation of a molecule in the DFT code, with the learned potential PET-MAD choosing the steps, 2 runs (2 to 14 atoms): 24 to 92 s each on 8 vCPUs (AMD EPYC, Intel Xeon).", "r²SCAN+rVV10 single point of a molecule in the DFT code, with a search for lower electronic states, 2 runs (2 to 14 atoms): 29 to 164 s each on 8 vCPUs (AMD EPYC, Intel Xeon).", "search for a layer's weakest molecule with the learned potential PET-MAD and D3(BJ) (136 atoms): 35 s on 16 vCPUs (Intel Xeon).", "rev-vdW-DF2 single point, with a search for lower electronic states, 6 runs (84 to 149 atoms): 562 to 2,618 s each on 16 vCPUs (AMD EPYC, Intel Xeon).", "optB88-vdW single point, with a search for lower electronic states, 6 runs (84 to 149 atoms): 606 to 3,282 s each on 16 vCPUs (AMD EPYC, Intel Xeon).", "RPBE single point, with a search for lower electronic states, 6 runs (84 to 149 atoms): 405 to 3,327 s each on 16 vCPUs (AMD EPYC, Intel Xeon).", "rev-vdW-DF2 single point of a molecule in the DFT code, with a search for lower electronic states, 2 runs (2 to 14 atoms): 18 to 87 s each on 8 vCPUs (AMD EPYC, Intel Xeon).", "optB88-vdW single point of a molecule in the DFT code, with a search for lower electronic states, 2 runs (2 to 14 atoms): 18 to 72 s each on 8 vCPUs (AMD EPYC, Intel Xeon).", "RPBE single point of a molecule in the DFT code, with a search for lower electronic states, 2 runs (2 to 14 atoms): 11 to 44 s each on 8 vCPUs (AMD EPYC, Intel Xeon).", "r²SCAN+rVV10 single point, with a search for lower electronic states, 3 runs (84 to 136 atoms): 2,007 to 2,581 s each on 32 vCPUs (Intel Xeon)."]}